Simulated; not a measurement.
{"formula": "NbVIr2", "space_group": "P4/mmm", "property": "magnetic ordering temperature, exchange couplings and magnons", "method": {"name": "r²SCAN linear response, with a classical Monte Carlo", "program": "The DFT code and UppASD 6.0.2"}, "notes": ["The spins are turned slightly, with all the electrons free to relax, and the energy is mapped on E = −Σ J e·e over pairs of unit vectors, so a positive J favours parallel spins.", "The Curie–Weiss temperature is much rougher than an ordering temperature, and can have the wrong sign where couplings compete.", "A coupling's neighbours are the number of such pairs that an atom of its first site has, on average.", "The values leave out spin–orbit coupling.", "The remaining notes are on the crystal's structure and ground state.", "r²SCAN can give a metal moments that are too large, or that the real one lacks, and can choose the wrong order."], "caution": "Some of these results are doubtful; see the notes after them.", "structure": {"cell": {"a": 3.988, "c": 3.753}, "sites": [["Nb", "1a", 0, 0, 0], ["V", "1c", 0.5, 0.5, 0], ["Ir", "2e", 0, 0.5, 0.5]], "relaxed_in": "r²SCAN", "starting_structure": "a calculated one from the Alexandria database"}, "values": {"neel_temperature_K": 253, "mean_field_temperature_K": 383, "curie_weiss_temperature_K": -325, "model_keeps_the_order": true, "magnon_bandwidth_meV": 160, "fastest_magnon_speed_km_per_s": 85, "mean_spins_with_what_they_induce_μB": {"V": 1.54}, "chief_couplings": [{"pair": "V–V", "distance_Å": 3.75, "neighbours": 2, "spins": "opposed", "J_meV": -3.5}, {"pair": "V–V", "distance_Å": 3.99, "neighbours": 2, "spins": "opposed", "J_meV": -3.5}, {"pair": "V–V", "distance_Å": 3.99, "neighbours": 2, "spins": "parallel", "J_meV": -0.6}, {"pair": "V–V", "distance_Å": 5.48, "neighbours": 8, "spins": "half opposed", "J_meV": 2.4}, {"pair": "V–V", "distance_Å": 5.64, "neighbours": 4, "spins": "opposed", "J_meV": -23.4}, {"pair": "V–V", "distance_Å": 7.98, "neighbours": 2, "spins": "parallel", "J_meV": -4.9}, {"pair": "V–V", "distance_Å": 7.98, "neighbours": 2, "spins": "parallel", "J_meV": -3.1}, {"pair": "V–V", "distance_Å": 11.28, "neighbours": 4, "spins": "parallel", "J_meV": 3.2}]}, "ground_state": {"method": "r²SCAN", "program": "dft", "energy_above_hull_meV_per_atom": 30, "magnetic_order": "antiferromagnetic"}, "notes_on_the_results": {"notes": ["In this calculation it is a metal.", "All of one atom's couplings add up to: V +95.4 meV. In such a sum each counts as positive where it favours this order. The model fades them out between 12 and 24 Å, and each sum is of the faded ones, though the chief couplings are given whole. Pairs that the crystal's symmetry relates have different couplings in this order, which no Heisenberg model on a rigid lattice would give. One cause may be that the order strains the cell, so that the pairs' lengths differ from those listed by up to 0.03 Å. The couplings are therefore averaged, and then add up to: V +99.0 meV. In the model, parallel spins lie 92 meV per spin above this order, with the structure held.", "In the model this order is stable against every small turn, so no spiral, canting or other order lies lower. That is for the averaged couplings. With those that were calculated, a small turn lowers this order's energy. But the DFT code, with all the couplings that its k-mesh gives and none faded out, warned that the order is unstable. So it is doubtful that the order holds, though the model keeps it.", "In one direction its order has next to no stiffness, since its layers or chains are hardly coupled or since couplings cancel, and a lone layer or chain of such spins never quite orders. So the Monte Carlo's figure is only an estimate: the temperature at which the order spreads across the finite sample that was simulated, or across one of its layers. Whether and where the real crystal orders would depend on its anisotropy and on quantum fluctuations, which are left out. Couplings that oppose this order cancel 34% of those that favour it. The Monte Carlo's figure is sensitive to errors in that share.", "The magnons are from linear spin-wave theory without anisotropy. The long waves' speed in the slowest direction couldn't be settled. The higher magnons would be broadened by the electrons' spin flips.", "The response is on a k-mesh of 864 points, with a smearing of 0.1 eV.", "A metal's distant couplings converge slowly. In our test on 142 metals of up to 16 atoms, by the force theorem, a k-mesh 1.5 times as fine, with the couplings faded out by 36 Å, changed the mean-field temperature by a median 1%. It changed those stiffnesses and magnon speeds that we would give as values by a median 3%, and one in ten by over 14%, and it reversed the order's stability against small turns in 9 of the metals.", "The remaining notes are on the crystal's structure and ground state.", "In its magnetic order, a distortion strains the crystal by up to 0.4%, which is averaged out in the structure that is given."]}, "run_times": {"this_property": ["r²SCAN single point (8 atoms, 128 k-points, spin-polarised, light settings): 11 s on 4 vCPUs (Intel Xeon).", "r²SCAN single point with exchange couplings (8 atoms, 864 k-points, spin-polarised): 13 min on 8 vCPUs (Intel Xeon).", "UppASD, classical Heisenberg Monte Carlo temperature scan with the model's ground state and spin waves (2 spins and 962 couplings per cell, supercells of some thousands of spins): 7.7 min on 2 vCPUs (AMD EPYC).", "Together these used 2.0 vCPU-hours."]}}